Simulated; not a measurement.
{"formula": "BaBiO3", "space_group": "P2_1/c", "property": "point defect", "of": {"defect": "Bi vacancy", "site": ["Bi", "2d", 0.5, 0, 0.5]}, "method": {"name": "HSE06 supercell at one k-point, with the atoms held where r²SCAN left them after a search in PBEsol, and corrected for its size", "program": "VASP 6.6.1, with our DFT code for the band gap and the permittivities, and pydefect 0.10.1 for the correction", "known_error": "This sort of defect wasn't checked systematically, but donors' levels deeper than 0.1 eV were 0.3 eV from measured ones on average, and anion vacancies' 0.5 eV."}, "caution": "Some of these results are doubtful; see the notes after them.", "structure": {"cell": {"a": 6.2, "b": 6.154, "c": 10.645, "beta": 125.31}, "sites": [["Ba", "4e", 0.243, 0.0103, 0.7491], ["Bi", "2a", 0, 0, 0], ["Bi", "2d", 0.5, 0, 0.5], ["O", "4e", 0.1871, 0.2455, 0.461], ["O", "4e", 0.2127, 0.7295, 0.4616], ["O", "4e", 0.3103, 0.0071, 0.2395]], "relaxed_in": "r²SCAN", "starting_structure": "a measured one from the Crystallography Open Database"}, "values": {"host_band_gap_eV": 0.7, "stable_charges": null, "transition_levels": [{"charges": "+3/+1", "above_valence_band_eV": null, "below_conduction_band_eV": null}]}, "ground_state": {"method": "r²SCAN", "program": "our DFT code", "energy_above_hull_meV_per_atom": 0, "magnetic_order": "none"}, "notes_on_the_results": {"notes": ["Charges from +3 to −1 were calculated, in a supercell of 80 atoms whose images lie 12.3 Å apart. There, at one mean-value k-point, away from Γ, VASP relaxed 16 defect structures with PBEsol, and then, with r²SCAN, the best at each charge that the defect held. A relaxation stops, often at its first step in the second functional, once it is predicted to gain under 4 meV more in the first or 8 meV in the second, and that gain is counted. One that runs out of steps may have up to 50 meV left. The size correction (after Kumagai and Oba) uses a static permittivity of 31 to 39 by axis. Of two sites it is on the one that is lowest at a charge of +1, by 0.24 eV in PBEsol. Its other charges were started only there, and on another site its levels may differ.", "VASP then ran HSE06 on four of the defect's structures and on the perfect cell, with the atoms held. Those are the states that were stable in r²SCAN or might become so, and the hybrid hasn't tested any other charge. The valence-band top is the perfect cell's highest level, moved by r²SCAN's step from its k-point to the true top, and the gap of 0.7 eV is HSE06's by our DFT code. These values leave out spin–orbit coupling, which narrows the ground state's gap by 0.08 eV.", "A charge of −1 isn't counted, since its last carriers may belong to the host, and stay near the defect only in so small a cell. But it may be a real state of the defect.", "As the Fermi level rises through the gap, the defect's charge seems to go from +3 to +1, then −1. (+3/+1) isn't settled: at a charge of +2, not every starting structure settled in the search for a distortion that traps its electron. Whatever that state's energy, the charges +3 and +1 cross 0.38 eV above the valence-band top and 0.32 eV below the conduction-band bottom. The charge of +1 may not be stable at all, since the state at a charge of +2 may lie lower. (+1/−1) isn't settled, and came out 0.42 eV above the valence-band top and 0.28 eV below the conduction-band bottom. It takes more than one electron at once (negative U), and there the charge 0 lies 0.19 eV higher.", "Counting from the valence-band top, the study from r²SCAN's energies, in the same gap, has (+3/+1) unsettled at 0.44 eV; (+1/0) shallow, under 0.01 eV from the conduction-band bottom by a hydrogen-like model.", "At a charge of +1, its 6 nearest O (at first 2.30 Å away) move about 0.05 Å outwards. At a charge of −1, its 6 nearest O (at first 2.30 Å away) move about 0.05 Å outwards. At a charge of +3, its 6 nearest O (at first 2.30 Å away) move about 0.05 Å outwards.", "Not every starting structure settled in the search for a distortion that traps an electron at a charge of +3, so a lower state at a charge of +2 may have been missed.", "The study in r²SCAN has these doubts, which the hybrid hasn't tested. A separate search, for the crystal's doping limits, found this defect lower, with a formation energy at the valence-band top of 3.35 eV at a charge of −3, though perhaps on another site. So a stable charge or a level may be missing or wrong here.", "The remaining notes are on the crystal's structure and ground state.", "In r²SCAN, a gap as narrow as this crystal's is often half the real one, or less."]}, "run_times": {"this_property": ["Our DFT code, r²SCAN single point (20 atoms, 36 k-points): 12 s on 4 vCPUs (AMD EPYC).", "Our DFT code, r²SCAN single point (20 atoms, 108 k-points): 12 s on 16 vCPUs (AMD EPYC).", "Our DFT code, HSE06 single point with band energies (20 atoms, 48 k-points, bands at 7 k-points): 5.0 min on 16 vCPUs (AMD EPYC).", "Our DFT code, r²SCAN single point with band energies (20 atoms, 75 k-points, bands at 4 k-points): 9 s on 16 vCPUs (AMD EPYC).", "Our DFT code, r²SCAN DFPT Γ-point phonons, permittivity and Born charges with their ground state (20 atoms, 72 k-points, 384-point k-mesh for the density and further k-points of its own for the field's response): 4.7 min on 16 vCPUs (AMD EPYC).", "pydefect, finite-size charge corrections, 19 runs: 2 to 3 s each on 4 vCPUs, summing to 42 s.", "Its runs, timed or not, include those on the perfect crystal, and the semilocal search for the defect's structures."]}}